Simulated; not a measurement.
{"formula": "SnNb2O6", "space_group": "C2/c", "property": "point defect", "of": {"defect": "F on O's site", "site": ["O", "8f", 0.1435, 0.4605, 0.9267]}, "method": {"name": "HSE06 supercell at one k-point, with the atoms held where r²SCAN left them after a search in PBEsol, and corrected for its size", "program": "VASP 6.6.1, with our DFT code for the band gap and the permittivities, and pydefect 0.10.1 for the correction", "known_error": "Twenty donors' levels were 0.13 eV from measured ones on average, but the eight deeper than 0.1 eV were 0.3 off and the worst 1.2."}, "notes": ["Only the nearest neighbours are listed, so longer bonds may be left out.", "In such a compound of Nb, HSE06's gap may be too wide as well as too narrow, and the levels' depths err with it.", "The remaining notes are on the crystal's structure and ground state.", "The gap in r²SCAN is typically 20 to 30% too narrow, by our tests."], "structure": {"cell": {"a": 17.168, "b": 4.892, "c": 5.586, "beta": 91.4}, "sites": [["Sn", "4e", 0, 0.2273, 0.25], ["Nb", "8f", 0.1699, 0.2407, 0.6749], ["O", "8f", 0.0729, 0.0804, 0.5931], ["O", "8f", 0.1435, 0.4605, 0.9267], ["O", "8f", 0.2192, 0.0607, 0.3508]], "relaxed_in": "r²SCAN", "starting_structure": "a measured one from the Crystallography Open Database"}, "values": {"host_band_gap_eV": 2.5, "stable_charges": [1, 0], "further_charges_may_be_stable": true, "transition_levels": [{"charges": "+1/0", "above_valence_band_eV": 1.96, "below_conduction_band_eV": 0.55}]}, "ground_state": {"method": "r²SCAN", "program": "our DFT code", "energy_above_hull_meV_per_atom": 0, "magnetic_order": "none"}, "notes_on_the_results": {"notes": ["Charges from +1 to −1 were calculated, in a supercell of 72 atoms whose images lie 10.4 Å apart. There, at one mean-value k-point, away from Γ, VASP relaxed ten defect structures with PBEsol, and then, with r²SCAN, the best at each charge that the defect held. A relaxation stops, often at its first step in the second functional, once it is predicted to gain under 4 meV more in the first or 8 meV in the second, and that gain is counted. One that runs out of steps may have up to 50 meV left. The size correction (after Kumagai and Oba) uses a static permittivity of 20 to over 200 by axis. Of three sites it is on the one that is lowest at a charge of +1, by 0.02 and 0.10 eV in PBEsol. Its other charges were started only there, and on another site its levels may differ.", "VASP then ran HSE06 on two of the defect's structures and on the perfect cell, with the atoms held. Those are the states that were stable in r²SCAN or might become so, and the hybrid hasn't tested any other charge. The valence-band top is the perfect cell's highest level, moved by r²SCAN's step from its k-point to the true top, and the gap of 2.5 eV is HSE06's by our DFT code. These values leave out spin–orbit coupling, which hardly changes the ground state's gap.", "As the Fermi level rises through the gap, the defect's charge goes from +1 to 0. (+1/0) lies 1.96 eV above the valence-band top and 0.55 eV below the conduction-band bottom. No negative state was found to be stable in the gap (but no starting structure put a second electron into the first one's distortion).", "Counting from the valence-band top, the study from r²SCAN's energies, in the same gap, has (+1/0) at 2.03 eV. That study's energy at a charge of 0 isn't plain r²SCAN's, whose self-interaction tends to spread a carrier. The trapped electron's energy is taken from its orbital, as calculated in the same structure without that carrier.", "At a charge of +1, it has 2 Nb at 2.06 to 2.19 Å, where O had 2 Nb at 1.84 to 2.06 Å. At a charge of 0, with one unpaired electron and 63% of the atoms' spin on one Nb, it has 2 Nb at 2.08 to 2.15 Å, where O had 2 Nb at 1.84 to 2.06 Å.", "With self-interaction taken out, the study in r²SCAN traps an electron 0.47 eV from the conduction-band bottom, at a charge of 0. Methods can differ by half an eV or more on such a carrier, even on one structure."]}, "run_times": {"this_property": ["Our DFT code, r²SCAN single point (18 atoms, 36 k-points): 10 s on 4 vCPUs (Intel Xeon Platinum 8488C).", "Our DFT code, HSE06 single point with band energies (18 atoms, 36 k-points, bands at 3 k-points): 58 s on 16 vCPUs (AMD EPYC).", "Our DFT code, r²SCAN single point with band energies (18 atoms, 100 k-points, bands at 4 k-points): 18 s on 4 vCPUs (AMD EPYC 9R45).", "Our DFT code, r²SCAN DFPT Γ-point phonons, permittivity and Born charges with their ground state (18 atoms, 72 k-points, 72-point k-mesh for the density and further k-points of its own for the field's response): 53 s on 16 vCPUs (Intel Xeon).", "Our DFT code, r²SCAN DFPT Γ-point phonons with their ground state (18 atoms, 270 k-points): 3.0 min on 16 vCPUs (Intel Xeon).", "pydefect, finite-size charge corrections, 14 runs: 2 to 3 s each on 4 vCPUs, summing to 33 s.", "Its runs, timed or not, include those on the perfect crystal, and the semilocal search for the defect's structures."]}}